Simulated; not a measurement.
{"formula": "Hg2OI", "space_group": "C2/c", "property": "electronic permittivity and Born charges", "method": {"name": "HSE06 perturbation theory, with the ions held, on the structure from r²SCAN+rVV10", "program": "dft", "known_error": "In our tests of HSE06 on 19 crystals without moments, the electronic permittivity was typically 2% from the measured one, and at worst 35% too low."}, "notes": ["The indices and the reflectance, at normal incidence, hold well below the gap and above the vibrations, and the polarisability is by Clausius and Mossotti's relation. A single permittivity is a mean over directions, and the single index and the reflectance follow from the mean electronic permittivity. The principal indices are listed lowest first, and the birefringence is their spread.", "Tensors have x along a and y in the plane of a and b, and a Born tensor is that of the atom at its site's listed position, with a row for each direction of the field. An element's sites are numbered in the structure's order.", "The structure's stability wasn't tested in HSE06.", "The values leave out spin–orbit coupling.", "The remaining notes are on the crystal's structure and ground state.", "The gap in r²SCAN+rVV10 is typically 20 to 30% too narrow, by our tests."], "caution": "Some of these results are doubtful; see the notes after them.", "values": {"electronic_permittivity": 6.39, "refractive_index": 2.53, "principal_refractive_indices": [2.282, 2.538, 2.743], "birefringence": 0.461, "reflectance_below_the_gap": 0.188, "electronic_polarisability_Å3_per_formula_unit": 15.4, "electronic_permittivity_tensor": [[7.52, 0, -0.11], [0, 6.44, 0], [-0.11, 0, 5.21]], "born_charges_e": [{"site": "Hg1", "mean": 1.78, "tensor": [[2.58, 0, 0.15], [0.01, 1.47, -0.1], [0.09, -0.07, 1.29]]}, {"site": "Hg2", "mean": 2.63, "tensor": [[2.8, 0.27, -0.24], [0.05, 3.03, -0.27], [-0.12, -0.11, 2.06]]}, {"site": "O", "mean": -2.63, "tensor": [[-3.64, 0.17, -0.14], [0.11, -2.44, -0.03], [-0.16, 0.11, -1.8]]}, {"site": "I", "mean": -1.78, "tensor": [[-1.73, -0.3, 0.23], [-0.2, -2.05, -0.05], [0.19, -0.05, -1.55]]}]}, "structure": {"cell": {"a": 17.798, "b": 6.985, "c": 6.619, "beta": 101.97}, "sites": [["Hg", "8f", 0.0735, 0.161, 0.2772], ["Hg", "8f", 0.2477, 0.0978, 0.7251], ["O", "8f", 0.1966, 0.1453, 0.3359], ["I", "8f", 0.1115, 0.3293, 0.8157]], "relaxed_in": "r²SCAN+rVV10", "starting_structure": "a measured one from the Crystallography Open Database"}, "ground_state": {"method": "r²SCAN+rVV10", "program": "dft", "energy_above_hull_meV_per_atom": 0, "magnetic_order": "none"}, "notes_on_the_results": {"notes": ["Those differ slightly, which adds to the error of any difference between the runs, and can by itself fail a check.", "The field's first k-mesh was too coarse, so HSE06's response is from a finer one.", "Where the gap without exact exchange is narrow or closed, as it is here, HSE06's electronic permittivity can be far off.", "The remaining notes are on the crystal's structure and ground state.", "An estimate puts this formula's other structure higher. It rests on a stored DFT result in the DFT code's r²SCAN+D4, shifted by a fit to the scale of the DFT code's r²SCAN+rVV10. Only the shift depends on a structure that a learned potential relaxed."]}, "run_times": {"this_property": ["HSE06 single point (16 atoms, 24 k-points): 41 s on 16 vCPUs (Intel Xeon).", "HSE06 DFPT permittivity and Born charges with their ground state (16 atoms, 24 k-points): 29 min on 32 vCPUs (Intel Xeon).", "r²SCAN DFPT permittivity and Born charges with their ground state (16 atoms, 24 k-points): 2.9 min on 16 vCPUs (Intel Xeon).", "r²SCAN DFPT permittivity and Born charges with their ground state (16 atoms, 60 k-points, further k-points of its own for the field's response): 1.9 min on 16 vCPUs (Intel Xeon).", "HSE06 DFPT permittivity and Born charges with their ground state (16 atoms, 75 k-points, further k-points of its own for the field's response): 12 min on 32 vCPUs (Intel Xeon).", "Together these used 24 vCPU-hours."]}}